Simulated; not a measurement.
{"property": "core-level binding energies and their shifts (XPS)", "surface": "hydroxylated monoclinic HfO₂(-111), with 2.3 terminal OH, 2.3 bridging OH and 2.3 H₂O per nm²", "species": "RuO4 (ruthenium tetroxide), adsorbed whole. 1 of its O is bonded to 1 Hf of the surface; its Ru is bonded to 2 O of the surface. It accepts 1 hydrogen bond. Within the slab 1 O–H bond opened and 1 O–H bond formed.", "structure_from": "r²SCAN+rVV10 in our DFT code relaxed it, after a search with a learned potential. It's the lowest structure found in which the adsorbate stays whole, and its reactions, which may lead lower, weren't searched for. In that functional it lies at -1.01 eV from the clean slab and the free adsorbate.", "series": ["Core levels after adsorption of compounds of Ru on hydroxylated monoclinic HfO₂(-111), with 2.3 terminal OH, 2.3 bridging OH and 2.3 H₂O per nm², changing the ligands", "Core levels after adsorption of RuO4 on monoclinic HfO₂(-111), changing how the surface is ended"], "slab": "The slab was cut from the bulk crystal, with 3 trilayers, of which the lowest is held. Water was partly split on it, at places that were sought with the learned potential PET-MAD and ranked in r²SCAN+rVV10. Its back has the same ending, which is held too. Here its cell has 24 H, 88 O, 36 Hf and Ru in all, on 1.31 nm², which makes 0.76 of the added species per nm².", "definition": "A binding energy is the energy that takes one electron out of that atom's core shell, with the other electrons relaxed and the nuclei held, as in the main line of an X-ray photoelectron spectrum (XPS). It counts from the clean face's vacuum level, with the substrate's own lines held where they are on the clean face, as spectra are aligned in practice. A measured spectrum counts from the sample's Fermi level, and so lies several eV lower, so it's the distances between the lines here, the substrate's included, that compare with one. A shift is this line less the other, so that a positive one is a higher binding energy. Its initial-state part is the change in the depth of the shell's Kohn–Sham level without a hole, and its final-state part is the rest, which is negative where the hole is better screened. Satellites, multiplets and vibrations are left out.", "method": "Plane-wave PAW DFT in VASP 6.6.1, in r²SCAN, HSE06 and PBEsol, all on that one structure, with a cutoff of 450 eV, real-space projectors, Gaussian smearing of 0.05 eV, the Γ point, and the Coulomb kernel cut off across the vacuum. The PAW files are H, O, Hf_sv_GW and Ru. Each energy is the difference of two self-consistent total energies, with and without the hole (ΔSCF). The hole is spherical and has no spin, and the rest of the core is frozen. The runs have no spin. The electron leaves the slab. Our own classical correction turns the thin slab, with a hole in every cell, into a thick solid with one hole. It treats the hole as a charge in a layered dielectric (after Komsa and Pasquarello, Phys. Rev. Lett. 110, 095505, 2013), whose permittivity is the slab's own answer to a field in r²SCAN. With a hole the bands' fillings are held, with few or no empty bands, so VASP's warnings of too few bands and of their order are expected. The energy is minimised until a step gains under 3 meV, or for at most 16 steps (twice, if those still gain over 30), in PBEsol from the ground state's orbitals, and then in each other functional from the last one's. That aims at the state which grows out of the ground state, though where the hole pulls an empty level down, electrons can drift into it. Charges are Bader's, from critic2, and count the hole's own. They're only a rough guide to a shift, since a hole makes its atom's basin swell, and the border between two atoms of one element moves easily. So a species' gain of Bader electrons overstates what the hole draws from the slab, most of all where its atom is bonded to the surface. A bond here is a distance within about 0.4 Å of the sum of two covalent radii.", "scale": "The calculation gives only differences, so each functional is made to match one measured line of each element, which no shift depends on: Ru 3d5/2 at 280 eV from the Fermi level in ruthenium (as given by the X-Ray Data Booklet), with HSE06 made to match r²SCAN on RuCp2 gas instead; O 1s at 539.9 eV in H2O gas (as given by Ozaki et al., 2016); Hf 4f7/2 at 14.2 eV from the Fermi level in hafnium (as given by the X-Ray Data Booklet), with HSE06 made to match r²SCAN on HfCl4 gas instead. ", "known_errors": "Our lab check was on OH, water and small molecules on oxides, half of them on TiO₂. r²SCAN missed 14 measured shifts between two lines of one element in one sample by 0.30 eV on average, or 11% of their mean size (HSE06 by 0.31 eV and PBEsol by 0.29 eV), and by 1.1 at most, and had the right sign in 14 of the 14 of 0.2 eV or more. It missed 4 distances between lines of unlike elements by 0.34 eV on average, or 0.16% (HSE06 by 0.26 eV and PBEsol by 0.53 eV), and by 0.5 at most. That met our own marks. It had no case like this one, with such a species on this sort of substrate, so these values' errors may be larger. A transition metal's own line in a compound is less sure: r²SCAN missed 6 measured shifts of Ti, Cr, Fe and Co between gases by 0.45 eV on average, or 18% (HSE06 by 0.30 eV). The scale of Ru and Hf is set in a metallic crystal, and carries over to other materials less well. On such scales r²SCAN's binding energies of gases were off from measurements by -0.1 to +0.1 eV for Sn, -1.2 to -0.3 eV for Ti, -1.1 to -0.3 eV for Cr, +0.3 to +0.4 eV for Fe and +0.2 to +0.9 eV for Co (at most 0.3%), and no other element was tested. A distance between such a line and another element's has that error too, and shifts between like compounds should be surer. On the molecules by which we chose the PAW files, r²SCAN's shifts differed on average from those of all-electron PySCF, whose whole core relaxes, by 0.34 eV for Ru (5%; 3 molecules; 0.07 eV in the final-state part alone), 0.03 eV for O (2%; 8 molecules; 0.05 eV in the final-state part alone) and 0.04 eV for Hf (2%; 3 molecules; 0.25 eV in the final-state part alone). In tests on a few insulators and semiconductors, a line moved by 0.03 eV on average and 0.16 at most with the holes twice as far apart, at the same coverage (21 holes, in PBEsol); by 0.03 eV on average and 0.10 at most with a thicker slab (9 holes, in PBEsol); by 0.01 eV on average and 0.08 at most with a finer k-mesh (15 holes, in PBEsol); by 0.03 eV on average and 0.13 at most with a cutoff of 600 eV and exact projectors (9 holes, in r²SCAN). Between our thin slabs of one compound, the distance of the substrate's own lines from each other varies by up to about 0.4 eV (0.7 in SrTiO₃). No shift of a surface species from a free molecule was checked against measurements, and such a one also has the error of the face's vacuum level. The lines are for this coverage, and include the field of the species in the other cells. In three PBEsol tests outside metals, a quarter of the coverage moved a line by 0.14 to 0.37 eV, or 14 to 27% of the species' change to the vacuum level. A line also depends on its structure: bonds 0.02 Å shorter moved one molecule's Hf 4f by 0.22 eV.", "substrate": {"about": "Its own lines are of a hole on one atom near the clean slab's middle, which is only 5 Å under its outermost atoms, moved by their initial-state shifts to the mean of that element's atoms there.", "binding_energy_eV": {"Hf 4f7/2": {"r²SCAN": 20.85, "HSE06": 20.83, "PBEsol": 20.5}, "O 1s": {"r²SCAN": 534.74, "HSE06": 534.72, "PBEsol": 534.89}}, "standard_deviation_of_those_atoms'_levels_in_r²SCAN_eV": {"Hf": 0.04, "O": 0.27}, "electronic_permittivity_in_the_slab's_middle_in_r²SCAN": 4.5, "change_of_the_vacuum_level_from_the_clean_face's_in_r²SCAN_eV": 0.22}, "lines": [{"line": "Ru 3d5/2", "atom": "Ru1", "which_is": "Ru in RuO4, bonded to 4 O, and to 2 O of the surface", "atoms_like_it_with_itself": 1, "bond_lengths_ang": {"O": [1.69, 1.7, 1.74, 1.81], "surface O": [2.19, 2.28]}, "height_over_the_clean_face's_outermost_heavy_atom_ang": 0.7, "rerun": "So r²SCAN and HSE06 were run again from r²SCAN's own ground state, which stops sooner, with less of that transfer, and those are the values here. Where a transfer is real, the first value may be the better one. PBEsol's correction for the images takes the new dipole too. At first r²SCAN gave 291.95 eV.", "doubt": "Its energy was slow to settle, probably as electrons drifted into a level that the hole pulls down. So every functional's value may include some or all of that transfer, and a measured line may be split, or lie higher. The functionals differ by over 1 eV, which is far more than usual.", "binding_energy_eV": {"r²SCAN": 292.17, "HSE06": 293.01, "PBEsol": 291.34}, "shifts": [{"from": "free RuO4's Ru bonded to 4 O", "eV": {"r²SCAN": -3.48, "HSE06": -3.2, "PBEsol": -3.51}, "initial-state_part_in_r²SCAN_eV": -0.56, "final-state_part_in_r²SCAN_eV": -2.92}], "in_r²SCAN": {"bader_charge_without_and_with_the_hole_e": [2.26, 1.72], "species'_gain_of_bader_electrons_with_the_hole": 0.78, "correction_for_the_hole's_images_already_included_eV": 2.44}}, {"line": "O 1s", "atom": "O2", "which_is": "O in RuO4, bonded to Ru, and to Hf of the surface", "atoms_like_it_with_itself": 1, "bond_lengths_ang": {"Ru": [1.81], "surface Hf": [2.19]}, "height_over_the_clean_face's_outermost_heavy_atom_ang": 0.2, "doubt": "Its energy was slow to settle, probably as electrons drifted into a level that the hole pulls down. So every functional's value may include some or all of that transfer, and a measured line may be split, or lie higher. ", "binding_energy_eV": {"r²SCAN": 535.2, "HSE06": 535.37, "PBEsol": 535.32}, "shifts": [{"from": "the substrate's own line", "eV": {"r²SCAN": 0.46, "HSE06": 0.65, "PBEsol": 0.44}, "initial-state_part_in_r²SCAN_eV": 1.42, "final-state_part_in_r²SCAN_eV": -0.96}, {"from": "free RuO4's O bonded to Ru", "eV": {"r²SCAN": -4.12, "HSE06": -4.02, "PBEsol": -4.1}, "initial-state_part_in_r²SCAN_eV": -1.98, "final-state_part_in_r²SCAN_eV": -2.14}], "in_r²SCAN": {"bader_charge_without_and_with_the_hole_e": [-0.83, -0.61], "species'_gain_of_bader_electrons_with_the_hole": 0.5, "correction_for_the_hole's_images_already_included_eV": 2.49}}, {"line": "O 1s", "atom": "O3", "which_is": "O in RuO4, bonded to Ru", "atoms_like_it_with_itself": 1, "bond_lengths_ang": {"Ru": [1.74]}, "hydrogen_bonds": ["accepted from O, 1.84 Å from the H"], "height_over_the_clean_face's_outermost_heavy_atom_ang": 0.4, "doubt": "Its energy was slow to settle, probably as electrons drifted into a level that the hole pulls down. So every functional's value may include some or all of that transfer, and a measured line may be split, or lie higher. ", "binding_energy_eV": {"r²SCAN": 535.39, "HSE06": 535.64, "PBEsol": 535.49}, "shifts": [{"from": "the substrate's own line", "eV": {"r²SCAN": 0.66, "HSE06": 0.92, "PBEsol": 0.6}, "initial-state_part_in_r²SCAN_eV": 1.87, "final-state_part_in_r²SCAN_eV": -1.21}, {"from": "free RuO4's O bonded to Ru", "eV": {"r²SCAN": -3.92, "HSE06": -3.74, "PBEsol": -3.93}, "initial-state_part_in_r²SCAN_eV": -1.52, "final-state_part_in_r²SCAN_eV": -2.4}], "in_r²SCAN": {"bader_charge_without_and_with_the_hole_e": [-0.69, -0.54], "species'_gain_of_bader_electrons_with_the_hole": 0.54, "correction_for_the_hole's_images_already_included_eV": 2.48}}, {"line": "O 1s", "atom": "O4", "which_is": "O in RuO4, bonded to Ru", "atoms_like_it_with_itself": 2, "bond_lengths_ang": {"Ru": [1.7]}, "height_over_the_clean_face's_outermost_heavy_atom_ang": 0.9, "rerun": "So r²SCAN and HSE06 were run again from r²SCAN's own ground state, which stops sooner, with less of that transfer, and those are the values here. Where a transfer is real, the first value may be the better one. PBEsol's correction for the images takes the new dipole too. At first r²SCAN gave 535.83 eV.", "doubt": "Its energy was slow to settle, probably as electrons drifted into a level that the hole pulls down. So every functional's value may include some or all of that transfer, and a measured line may be split, or lie higher. ", "binding_energy_eV": {"r²SCAN": 536.0, "HSE06": 536.24, "PBEsol": 536.02}, "shifts": [{"from": "the substrate's own line", "eV": {"r²SCAN": 1.27, "HSE06": 1.51, "PBEsol": 1.13}, "initial-state_part_in_r²SCAN_eV": 2.55, "final-state_part_in_r²SCAN_eV": -1.28}, {"from": "free RuO4's O bonded to Ru", "eV": {"r²SCAN": -3.31, "HSE06": -3.14, "PBEsol": -3.39}, "initial-state_part_in_r²SCAN_eV": -0.84, "final-state_part_in_r²SCAN_eV": -2.47}], "in_r²SCAN": {"bader_charge_without_and_with_the_hole_e": [-0.56, -0.45], "species'_gain_of_bader_electrons_with_the_hole": 0.59, "range_of_the_like_atoms'_initial-state_shifts_from_this_one_eV": [0.0, 0.07], "correction_for_the_hole's_images_already_included_eV": 2.5}}, {"line": "Hf 4f7/2", "atom": "Hf5", "which_is": "surface Hf bonded to 6 O, and to O of the species", "atoms_like_it_with_itself": 1, "bond_lengths_ang": {"O": [2.04, 2.05, 2.14, 2.15, 2.18, 2.29], "species O": [2.19]}, "height_over_the_clean_face's_outermost_heavy_atom_ang": -1.9, "binding_energy_eV": {"r²SCAN": 20.95, "HSE06": 20.96, "PBEsol": 20.58}, "shifts": [{"from": "the substrate's own line", "eV": {"r²SCAN": 0.09, "HSE06": 0.13, "PBEsol": 0.08}, "initial-state_part_in_r²SCAN_eV": 0.02, "final-state_part_in_r²SCAN_eV": 0.07}], "in_r²SCAN": {"bader_charge_without_and_with_the_hole_e": [2.67, 2.83], "correction_for_the_hole's_images_already_included_eV": 2.39}}, {"line": "O 1s", "atom": "O6", "which_is": "surface O bonded to 3 Hf, and to Ru of the species", "atoms_like_it_with_itself": 1, "bond_lengths_ang": {"Hf": [2.1, 2.22, 2.29], "species Ru": [2.19]}, "height_over_the_clean_face's_outermost_heavy_atom_ang": -1.4, "binding_energy_eV": {"r²SCAN": 535.07, "HSE06": 535.14, "PBEsol": 535.23}, "shifts": [{"from": "the substrate's own line", "eV": {"r²SCAN": 0.33, "HSE06": 0.41, "PBEsol": 0.34}, "initial-state_part_in_r²SCAN_eV": 0.57, "final-state_part_in_r²SCAN_eV": -0.24}], "in_r²SCAN": {"bader_charge_without_and_with_the_hole_e": [-1.24, -0.8], "correction_for_the_hole's_images_already_included_eV": 2.45}}, {"line": "O 1s", "atom": "O7", "which_is": "surface O bonded to 2 H and Hf", "atoms_like_it_with_itself": 1, "bond_lengths_ang": {"H": [0.96, 1.03], "Hf": [2.24]}, "hydrogen_bonds": ["donated to O, 1.54 Å from the H"], "height_over_the_clean_face's_outermost_heavy_atom_ang": -0.2, "binding_energy_eV": {"r²SCAN": 538.33, "HSE06": 538.35, "PBEsol": 538.23}, "shifts": [{"from": "the substrate's own line", "eV": {"r²SCAN": 3.59, "HSE06": 3.63, "PBEsol": 3.34}, "initial-state_part_in_r²SCAN_eV": 1.87, "final-state_part_in_r²SCAN_eV": 1.72}], "in_r²SCAN": {"bader_charge_without_and_with_the_hole_e": [-1.31, null], "correction_for_the_hole's_images_already_included_eV": 2.54}}, {"line": "O 1s", "atom": "O8", "which_is": "surface O bonded to H and Hf, and to Ru of the species", "atoms_like_it_with_itself": 1, "bond_lengths_ang": {"H": [0.96], "Hf": [2.25], "species Ru": [2.28]}, "hydrogen_bonds": ["accepted from O, 1.54 Å from the H"], "height_over_the_clean_face's_outermost_heavy_atom_ang": 0.0, "binding_energy_eV": {"r²SCAN": 536.45, "HSE06": 536.48, "PBEsol": 536.5}, "shifts": [{"from": "the substrate's own line", "eV": {"r²SCAN": 1.71, "HSE06": 1.75, "PBEsol": 1.62}, "initial-state_part_in_r²SCAN_eV": 0.9, "final-state_part_in_r²SCAN_eV": 0.81}], "in_r²SCAN": {"bader_charge_without_and_with_the_hole_e": [-1.23, -0.8], "correction_for_the_hole's_images_already_included_eV": 2.54}}], "agreement_of_the_functionals": {"shifts_whose_sign_they_agree_on": 10, "shifts_whose_sign_they_disagree_on": 0, "other_shifts_within_0.1_eV_of_zero_in_one_or_more": 1, "their_mean_span": "0.21 eV, or 10% of the shifts' mean size"}, "clean_face's_top_atoms'_binding_energies_in_r²SCAN_eV": ["O bonded to 2 H and Hf, 0.0 Å deep: 537.98", "Hf bonded to 6 O, 2.1 Å deep: 21.13", "O bonded to H and Hf, 0.3 Å deep: 535.97", "O bonded to H and 2 Hf, 1.0 Å deep: 536.33", "Hf bonded to 7 O, 2.6 Å deep: 21.05", "O bonded to 3 Hf, 1.7 Å deep: 534.41", "O bonded to 4 Hf, 3.0 Å deep: 535.10", "O bonded to 3 Hf, 2.3 Å deep: 534.28"], "structure": {"about": "In Å, with z along the outward normal. The atoms with lines are numbered, and the rest of the species and the slab's nearest atoms follow.", "cell_ang": [[11.87, 0.0, 0.0], [-4.945, 11.033, 0.0], [0.0, 0.0, 24.0]], "atoms": ["Ru1 0.00 0.00 0.00", "O2 1.04 -1.37 -0.56", "O3 -0.71 1.56 -0.31", "O4 -1.42 -0.90 0.21", "Hf5 1.14 -1.88 -2.68", "O6 -0.08 0.00 -2.18", "O7 4.04 0.07 -0.98", "O8 1.78 1.21 -0.75", "O 0.68 0.23 1.52", "H 1.79 2.04 -0.27", "H 4.74 0.29 -0.35", "H 3.15 0.51 -0.73", "H -2.34 1.35 -1.12", "O 2.18 -2.70 -4.24", "O 2.39 -0.28 -2.97", "Hf -1.79 0.03 -3.41", "O 0.16 -3.77 -2.47", "O -0.61 -1.76 -3.91", "O 2.83 -2.90 -1.74", "Hf 1.28 1.58 -2.91", "Hf 4.37 0.28 -3.18", "H -0.72 4.04 -0.49", "H 3.26 -2.41 -1.04", "O -0.79 1.99 -3.70", "H -1.42 -3.45 -0.49", "H -3.91 -1.13 -0.72", "O 6.35 -0.04 -2.42", "O -2.93 0.84 -1.71", "H -3.47 -2.63 -0.73", "O 3.30 2.13 -2.99", "O -2.18 -3.54 -1.06", "O 0.86 3.58 -2.45", "O -1.26 4.55 -1.10"]}, "run_times": ["the ground state of a slab in VASP, in PBEsol and then r²SCAN and then HSE06, with its answer to a field (149 atoms): 5,798 s on 16 vCPUs (AMD EPYC).", "a core hole of a slab in VASP, in PBEsol and then r²SCAN and then HSE06, 8 runs (149 atoms): 2,824 to 8,606 s each on 16 vCPUs (AMD EPYC, Intel Xeon).", "a core hole of a slab in VASP, in r²SCAN and then HSE06, 2 runs (149 atoms): 2,574 to 3,101 s each on 16 vCPUs (Intel Xeon)."]}